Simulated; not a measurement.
{"formula": "Mg5Au2In4", "space_group": "Pbam", "property": "electric field gradients and quadrupole couplings", "method": {"name": "r²SCAN", "program": "dft", "known_error": "These runs use's own PAW data, which differ from the ground state's."}, "notes": ["The gradients are for atoms at rest. Vzz is the tensor's principal value of largest size. A coupling is the size of eQVzz/h, for the isotope's tabulated quadrupole moment Q (Stone, IAEA, INDC(NDS)-0833, 2021). A site's number counts its element's sites in the structure's order.", "Spin–orbit coupling is left out, which can move the gradients at and beside Au and In. In our tests it moved some heavy elements' by next to nothing, and Bi's in Bi₂Se₃ by over half."], "caution": "Some of these results are doubtful; see the notes after them.", "structure": {"cell": {"a": 7.613, "b": 17.37, "c": 3.51}, "sites": [["Mg", "2a", 0, 0, 0], ["Mg", "4g", 0.1294, 0.419, 0], ["Mg", "4g", 0.2519, 0.2208, 0], ["Au", "4h", 0.0372, 0.3044, 0.5], ["In", "4h", 0.0707, 0.8536, 0.5], ["In", "4h", 0.1997, 0.5633, 0.5]], "relaxed_in": "r²SCAN", "starting_structure": "a guess, made by putting other elements into another crystal's structure, and relaxing or resizing it with learned potentials"}, "values": {"sites": {"Mg1": {"Vzz_1e21_V_per_m2": -0.56, "asymmetry": 0.56, "isotope": "25Mg", "quadrupole_coupling_size_MHz": 2.69, "highest_NQR_line_MHz": 0.765}, "Mg2": {"Vzz_1e21_V_per_m2": -0.74, "asymmetry": 0.96, "isotope": "25Mg", "quadrupole_coupling_size_MHz": 3.58, "highest_NQR_line_MHz": 0.952}, "Mg3": {"Vzz_1e21_V_per_m2": 1.67, "asymmetry": 0.54, "isotope": "25Mg", "quadrupole_coupling_size_MHz": 8.03, "highest_NQR_line_MHz": 2.29}, "Au": {"Vzz_1e21_V_per_m2": -10.4, "asymmetry": 0.94, "Vzz_axis": "at 47° to its shortest bond (to Mg)", "isotope": "197Au", "quadrupole_coupling_size_MHz": 137, "highest_NQR_line_MHz": 78.0}, "In1": {"Vzz_1e21_V_per_m2": 5.73, "asymmetry": 0.99, "isotope": "115In", "quadrupole_coupling_size_MHz": 107, "highest_NQR_line_MHz": 16.3}, "In2": {"Vzz_1e21_V_per_m2": -7.39, "asymmetry": 0.31, "isotope": "115In", "quadrupole_coupling_size_MHz": 138, "highest_NQR_line_MHz": 22.8}}}, "ground_state": {"method": "r²SCAN", "program": "dft", "energy_above_hull_meV_per_atom": 3, "magnetic_order": "none"}, "notes_on_the_results": {"notes": ["By Löwdin's projections in the DFT code, Au's d orbitals hold 9.76 electrons, and dxy + dx²−y² − (dxz + dyz)/2 − dz² is +0.03, with z along the axis of Vzz. These counts move charge from anions to cations, so they compare only between sites with like neighbours, and to about 0.03 electron. A positive imbalance makes Vzz more positive, but uneven p orbitals, which aren't counted, often outweigh it.", "The gradient at Au is less sure than the known error says. Those of linear gold(I) were 11 to 38% too small, and those of square-planar gold(III) up to 1.9 mm/s off, most of all where the measured one is near zero.", "At Mg1, Mg2, Mg3, In1 and In2, a coarser mesh of k-points may change the gradient by up to a quarter, or by 0.04 × 10²¹ V/m² where it is small.", "Where the asymmetry is near 1, Vzz's sign and axis say little."]}, "run_times": {"this_property": ["r²SCAN single point with electric field gradients (22 atoms, 420 k-points): 3.7 min on 4 vCPUs (Intel Xeon).", "r²SCAN single point with electric field gradients on a coarser k-mesh as a check (22 atoms, 200 k-points): 92 s on 4 vCPUs (Intel Xeon).", "r²SCAN single point (22 atoms, 200 k-points): 68 s on 16 vCPUs (Intel Xeon).", "Together these used 39 vCPU-minutes."]}}